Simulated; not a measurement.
{"formula": "BaLa4Se6", "space_group": "Cmcm", "property": "Bader charges", "method": {"name": "r²SCAN+rVV10, with Bader's analysis of the density", "program": "our DFT code", "known_error": "In our tests on over 100 crystals, our DFT code's and VASP's mean charges of an element differed by 0.01 e in the median, and by about 0.3 e at most, in perchlorates, where our DFT code's match a calculation with all the electrons."}, "notes": ["Sites are numbered by element in the order of the structure's list, and are given only where an element's atoms differ by 0.05 e or more.", "A Bader charge is not an oxidation state: in a salt it's usually smaller, and in an alloy it also counts how the atoms share the space.", "Our own script averages the atoms' charges, and gives any maximum of the density on a bond between two like atoms of a non-metal or metalloid to those atoms.", "Electrons between the atoms, as in an electride, count as an atom's unless the density has a maximum there."], "values": {"mean_charges_e": {"Ba": 1.46, "La": 1.69, "Se": -1.37}, "charges_of_unlike_sites_e": {"La1": 1.75, "La2": 1.63, "Se1": -1.5, "Se2": -1.27, "Se3": -1.42, "Se4": -1.31}, "mean_basin_volumes_Å3": {"Ba": 27.6, "La": 23.0, "Se": 36.3}}, "structure": {"cell": {"a": 4.335, "b": 14.229, "c": 21.905}, "sites": [["Ba", "4c", 0, 0.1605, 0.25], ["La", "8f", 0, 0.0934, 0.6292], ["La", "8f", 0, 0.3617, 0.5407], ["Se", "4a", 0, 0, 0], ["Se", "4c", 0, 0.8251, 0.25], ["Se", "8f", 0, 0.2692, 0.0884], ["Se", "8f", 0, 0.4565, 0.6618]], "relaxed_in": "r²SCAN+rVV10", "starting_structure": "a calculated one from the Alexandria database"}, "ground_state": {"method": "r²SCAN+rVV10", "program": "our DFT code", "energy_above_hull_meV_per_atom": 36, "magnetic_order": "none"}, "run_times": {"this_property": ["Our DFT code, r²SCAN+rVV10 single point with Bader charges (22 atoms, 160 k-points): 78 s on 16 vCPUs (Intel Xeon)."]}}